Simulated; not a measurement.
{"formula": "YBO3", "space_group": "Cmcm", "property": "surface energy and band edges", "of": {"face": "(1 1 0)", "termination": "O, with B at 0.14 Å and Y2BO5 at 0.68 Å beneath it as cut"}, "method": {"name": "r²SCAN on a slab, with HSE06 for the band edges that are marked so", "program": "dft", "known_error": "In our tests on ten faces, ionisation energies were on average 0.4 eV off in HSE06 and 0.8 in r²SCAN, and up to 1.1 and 1.7 too low (MgO), and seven faces' affinities 0.3 and 0.4 eV off on average, and up to 0.9 and 1.2; the surface energy is untested."}, "notes": ["The band edges are the crystal's own, and leave out the face's states in the gap.", "The cut breaks 13.9 Y–O (2.43 to 2.46 Å) and 6.9 B–O (1.51 Å) bonds per nm², for the two new faces together.", "The slab is bare and stoichiometric. A learned potential (PET-OMat) chose its cut and starting positions, from which r²SCAN relaxed it, with its middle held. A reconstruction may have been missed.", "The remaining notes are on the crystal's structure and ground state.", "The gap in r²SCAN is typically 20 to 30% too narrow, by our tests."], "caution": "Some of these results are doubtful; see the notes after them.", "structure": {"cell": {"a": 11.34, "b": 6.538, "c": 8.821}, "sites": [["Y", "4a", 0, 0, 0], ["Y", "8e", 0.3296, 0, 0], ["B", "4c", 0, 0.4241, 0.25], ["B", "8g", 0.1204, 0.7862, 0.25], ["O", "4c", 0, 0.8818, 0.25], ["O", "8f", 0, 0.3156, 0.1066], ["O", "8g", 0.1085, 0.5568, 0.25], ["O", "16h", 0.1751, 0.1587, 0.6084]], "relaxed_in": "r²SCAN", "starting_structure": "a calculated one from the Materials Project", "slab": {"atoms": 90, "thickness_A": 17.0, "surface_cell": {"a": 6.54, "b": 8.82, "gamma": 90.0}}}, "values": {"surface_energy_J_per_m2": 0.8, "ionisation_energy_eV": 6.44, "electron_affinity_eV": 0.56, "ionisation_energy_hse06_eV": 7.21, "electron_affinity_hse06_eV": 0.13, "gap_at_face_eV": 5.6, "empty_surface_states_below_conduction_bottom_eV": 0.28, "tensile_surface_stress_averaged_over_directions_N_per_m": 0.6, "outer_atoms_move_out_from_slab_middle_A": {"O": 0.0}}, "ground_state": {"method": "r²SCAN", "program": "dft", "energy_above_hull_meV_per_atom": 0, "magnetic_order": "none"}, "notes_on_the_results": {"notes": ["The lowest of the face's empty states lies only 0.83 eV under the vacuum level, and so may reach well outside the face."]}, "run_times": {"this_property": ["The learned potential PET-OMat, first guess at the structure, which DFT may not use (30 atoms): 10 s on 4 vCPUs (AMD EPYC).", "The learned potential PET-OMat, screening and relaxations of candidate slabs, 3 runs (at most 128 atoms): from 2.7 min (1 face) to 13 min (12 faces) on 16 vCPUs, summing to 18 min.", "r²SCAN relaxation in a fixed cell, 6 runs (cell with vacuum): from 21 s (60 atoms, 6 k-points, 6 steps) to 96 s (180 atoms, 4 k-points, 6 steps) on 16 vCPUs (AMD EPYC), summing to 4.7 min.", "r²SCAN single point, 8 runs (cell with vacuum): from 22 s (60 atoms, 12 k-points) to 94 s (180 atoms, 6 k-points) on 16 vCPUs (AMD EPYC), summing to 5.5 min.", "r²SCAN single point, 5 runs: from 27 s (30 atoms, 48 k-points) to 57 s (60 atoms, 4 k-points, cell with vacuum) on 4 vCPUs (AMD EPYC), summing to 3.2 min.", "r²SCAN single point with band energies, 3 runs (cell with vacuum): from 67 s (90 atoms, 12 k-points, bands at 16 k-points) to 3.0 min (180 atoms, 6 k-points, bands at 14 k-points) on 16 vCPUs (AMD EPYC), summing to 5.5 min.", "r²SCAN single point with band energies, 2 runs (30 atoms, bands at 1 k-point): 16 s (3×3×3 k-mesh) and 20 s (32 k-points) on 4 vCPUs (AMD EPYC).", "HSE06 single point with band energies (30 atoms, 3×3×3 k-mesh, bands at 1 k-point): 30 s on 16 vCPUs (AMD EPYC).", "HSE06 single point, 2 runs (60 atoms, 4 k-points, cell with vacuum): 6.8 to 13 min each on 16 vCPUs (AMD EPYC).", "HSE06 single point, unfinished (120 atoms, 4 k-points, cell with vacuum): 5.0 h on 32 vCPUs (AMD EPYC).", "Together these used 175 vCPU-hours.", "These runs were for 3 cuts of its faces together."]}}